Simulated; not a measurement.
{"reaction": "BMe2(dmp) → BMe2 + dmp", "what": "Loss of dmp from (3-dimethylaminopropyl)dimethylborane as a radical, in the gas", "ligands": {"Me": "methyl", "dmp": "3-dimethylaminopropyl"}, "about": "Each species is calculated as one uncharged molecule in vacuum, in its lowest form found, whatever its form in a real solid, liquid or vapour. Molecules are chosen to fill series, and some have never been made.", "series": ["Loss of dmp from MMe2(dmp) as a radical, in the gas", "Loss of X from BMe2X as a radical, in the gas"], "method": {"program": "The DFT code, in Gaussian basis sets, with all electrons and scalar relativity (X2C).", "structures": "Shapes, conformers and spins were searched with the learned potential OrbMol-v2. The lowest few of each spin were then relaxed in PBE0-D3(BJ), which also gave the harmonic vibrations. That used x2c-TZVPPall on C and H, and the energies' basis on other atoms.", "energies": "Single points on those structures, each with a search for lower electronic states, in x2c-TZVPPall (quadruple zeta from K on) with added diffuse functions, and with no counterpoise correction. Open shells are unrestricted, and so is a singlet where that lowers it. Each species has the spin that is lowest in ωB97M-V, which is the main method. ωB97M(2) is a double hybrid.", "CCSD(T)": "On restricted Hartree–Fock orbitals, in x2c-TZVPPall, plus MP2's change on going to x2c-QZVPPall with added diffuse functions. Hf to Hg instead have cc-pwCVTZ-PP and cc-pwCVQZ-PP, with core potentials. The valence is correlated, with any shells just under it, and the rest is frozen. It isn't extrapolated to a complete basis.", "thermal_terms": "An ideal gas at 1 bar, of rigid rotors with PBE0-D3(BJ)'s unscaled harmonic vibrations. The entropy of modes under about 100 cm⁻¹ is damped by Grimme's formula. Only one conformer counts, so entropies and free energies of floppy molecules are rough. All the methods share these terms, and the spin–orbit shift.", "charges_and_bond_orders": "Intrinsic charges and spin populations come from the DFT code's own form of intrinsic atomic orbitals, and bond orders are Wiberg–Mayer indices in similar orbitals.", "spin_orbit_coupling": "Only degenerate radicals' first-order lowering is counted, from their PBE0 orbitals, or for a free atom from the DFT code's built-in PBE atom."}, "check_against_measurements": "This reaction counts as unchecked, as the check had too few cases like it. On 36 measured main-group bond enthalpies (nearly all to H, halogens or alkyls, and none of them to Ga or In), ωB97M-V is off by a mean of 10 kJ/mol (3.1%), and passes the marks that were set beforehand.", "check_of_the_search": "Of 139 random reactions that were searched again, with 2.5 times the effort and other random starts, 0 of 263 species and 2 of 32 saddles came out over 4 kJ/mol lower. The largest fall in a barrier was 41 kJ/mol (13%). The reaction enthalpies moved by a mean of 0.1 kJ/mol (0.04%). That leaves out 1 whose repeat hadn't ended.", "products_less_reactants": {"enthalpy_at_298_K_kJ_per_mol": {"ωB97M-V": 491.3, "PBE0-D3(BJ)": 467.3, "r²SCAN-D4": 442.4, "ωB97M(2)": 497.0, "CCSD(T)": 492.7}, "agreement": "The 5 values agree on its sign. They span 55 kJ/mol, or 11% of ωB97M-V's.", "its_parts_kJ_per_mol": {"ωB97M-V electronic energy": 516.5, "spin–orbit shift": 0.0, "PBE0-D3(BJ) zero-point energy": -34.4, "heating to 298 K": 9.2}, "PBE0-D3(BJ)_entropy_at_298_K_J_per_mol_K": 250, "ωB97M-V_Gibbs_energy_at_1_bar_kJ_per_mol": {"298 K": 417, "500 K": 367, "700 K": 317}, "D3(BJ)_dispersion's_part_of_PBE0's_value_kJ_per_mol": 24.7}, "the_broken_bond_in_PBE0-D3(BJ)": {"ligand": "dmp", "binds": "by 2 of its 2 possible donor atoms", "distances_Å": {"B–C": 1.636, "B–N": 1.704}, "sum_of_those_bonds'_orders": 1.56, "ligand's_intrinsic_charge_e": 0.24, "ligand's_Bader_charge_e": -0.58, "electronic_energy_to_part_the_unrelaxed_fragments_kJ_per_mol": 594, "their_relaxation_afterwards_kJ_per_mol": {"the rest": -28, "the ligand": -73}}, "ceilings_on_the_rate": {"method": "A rough ceiling, as no path was searched: the equilibrium constant, times the rate at which the two products would rejoin if every collision of hard spheres 5 Å across did so, and at most kT/h. A barrier to rejoining, a change of spin or the need to line up makes the real rate lower, perhaps by powers of ten. It's the forward rate alone, in the high-pressure limit, so a small molecule at a reactor's pressure can be far slower, and a surface far faster. The rates aren't checked against measurements, and an error of 10 kJ/mol changes one 8-fold at 300 °C. The methods share their entropies, whose error can be tenfold too, and isn't in the spread.", "200 °C": {"log10_of_the_rate_per_s": {"ωB97M-V": -31.4, "PBE0-D3(BJ)": -28.7, "r²SCAN-D4": -26.0, "ωB97M(2)": -32.0, "CCSD(T)": -31.5}, "spread_across_methods_in_powers_of_ten": 6.0, "in_ωB97M-V": {"set_by": "the products' parting", "ΔH_kJ_per_mol": 493, "log10_of_the_prefactor_of_exp(−ΔH/RT)_per_s": 23.1}}, "300 °C": {"log10_of_the_rate_per_s": {"ωB97M-V": -21.9, "PBE0-D3(BJ)": -19.8, "r²SCAN-D4": -17.5, "ωB97M(2)": -22.5, "CCSD(T)": -22.1}, "spread_across_methods_in_powers_of_ten": 5.0, "in_ωB97M-V": {"set_by": "the products' parting", "ΔH_kJ_per_mol": 493, "log10_of_the_prefactor_of_exp(−ΔH/RT)_per_s": 23.0}}, "400 °C": {"log10_of_the_rate_per_s": {"ωB97M-V": -15.3, "PBE0-D3(BJ)": -13.5, "r²SCAN-D4": -11.5, "ωB97M(2)": -15.8, "CCSD(T)": -15.4}, "spread_across_methods_in_powers_of_ten": 4.2, "in_ωB97M-V": {"set_by": "the products' parting", "ΔH_kJ_per_mol": 493, "log10_of_the_prefactor_of_exp(−ΔH/RT)_per_s": 22.9}}}, "species": [{"species": "BMe2(dmp)", "name": "(3-dimethylaminopropyl)dimethylborane", "formula": "C7H18BN", "spin": "singlet", "starts_relaxed": {"by the learned potential": 24, "by DFT, until clearly higher": 1}, "in_PBE0-D3(BJ)": {"bonds_to_the_centre": [{"ligand": "Me", "count": 2, "distances_Å": {"B–C": 1.62}, "bond_order": 0.96, "relaxed_force_constant_N_per_m": 300, "ligand's_intrinsic_charge_e": -0.21}, {"ligand": "dmp", "count": 1, "binds": "by 2 of its 2 possible donor atoms", "distances_Å": {"B–C": 1.636, "B–N": 1.704}, "sum_of_those_bonds'_orders": 1.56, "ligand's_intrinsic_charge_e": 0.24}], "angles_degrees": {"C–B–C": [111, 112, 116], "C–B–N": [98, 108, 110]}, "centre's_charge_e": {"intrinsic": 0.17, "Bader": 1.94}, "dipole_moment_D": 4.03, "highest_filled_level_eV": -7.06, "orbital_gap_eV": 6.73, "zero_point_energy_kJ_per_mol": 654.2, "entropy_at_298_K_J_per_mol_K": 411, "strongest_harmonic_infrared_bands_[cm⁻¹,km/mol]": [[982, 68], [1321, 87], [3008, 65], [3054, 73], [3069, 141]], "atoms_Å": "B 0.000 0.000 0.000; C 1.301 -0.896 -0.359; H 1.753 -1.398 0.504; H 2.103 -0.371 -0.891; H 0.973 -1.693 -1.033; C -1.056 -0.827 0.894; H -0.653 -1.161 1.859; H -1.324 -1.740 0.354; H -1.998 -0.306 1.093; C -0.606 0.775 -1.307; C 0.034 2.177 -1.359; C 1.048 2.239 -0.225; N 0.529 1.373 0.859; C 1.563 1.095 1.857; C -0.603 2.034 1.521; H -1.696 0.865 -1.275; H -0.381 0.217 -2.218; H -0.713 2.965 -1.235; H 0.537 2.387 -2.304; H 1.236 3.247 0.159; H 1.999 1.810 -0.537; H 1.175 0.380 2.581; H 2.432 0.664 1.367; H 1.852 2.013 2.376; H -0.290 3.004 1.919; H -0.960 1.405 2.333; H -1.412 2.175 0.810"}}, {"species": "BMe2", "name": "dimethylboron", "formula": "C2H6B", "spin": "doublet", "⟨S²⟩_in_ωB97M-V": 0.751, "starts_relaxed": {"by the learned potential": 16, "by DFT, until clearly higher": 1}, "in_PBE0-D3(BJ)": {"bonds_to_the_centre": [{"ligand": "Me", "count": 2, "distances_Å": {"B–C": 1.544}, "bond_order": 1.09, "relaxed_force_constant_N_per_m": 382, "ligand's_intrinsic_charge_e": -0.12}], "angles_degrees": {"C–B–C": [129]}, "centre's_charge_e": {"intrinsic": 0.25, "Bader": 1.37}, "centre's_intrinsic_spin_population": 0.91, "dipole_moment_D": 1.06, "highest_filled_level_eV": -4.94, "orbital_gap_eV": 4.09, "zero_point_energy_kJ_per_mol": 193.3, "entropy_at_298_K_J_per_mol_K": 291, "strongest_harmonic_infrared_bands_[cm⁻¹,km/mol]": [[1009, 20], [1174, 29], [1328, 125], [1450, 16], [3056, 39]], "atoms_Å": "B 0.000 0.000 0.000; C -0.591 -1.391 -0.316; H -1.678 -1.278 -0.183; H -0.285 -2.186 0.365; H -0.435 -1.714 -1.353; C 0.295 1.178 -0.953; H -0.325 1.179 -1.859; H 1.333 1.023 -1.287; H 0.269 2.165 -0.491"}}, {"species": "dmp", "name": "3-dimethylaminopropyl radical", "formula": "C5H12N", "smiles": "[CH2]CCN(C)C", "spin": "doublet", "⟨S²⟩_in_ωB97M-V": 0.753}], "run_times": ["search over shapes, conformers and spins, with the learned potential OrbMol-v2, 3 runs (9 to 27 atoms): 27 to 51 s each on 4 vCPUs (AMD EPYC).", "PBE0-D3(BJ) relaxations and vibrations, in the DFT code, 2 runs (18 to 27 atoms): 72 to 133 s each on 8 vCPUs (AMD EPYC).", "single points in four functionals, with PBE0's charges and bond orders, in the DFT code, 2 runs (18 to 27 atoms): 45 to 147 s each on 8 vCPUs (AMD EPYC).", "PBE0-D3(BJ) relaxations and vibrations, in the DFT code (9 atoms): 55 s on 4 vCPUs (AMD EPYC).", "single points in four functionals, with PBE0's charges and bond orders, in the DFT code (9 atoms): 56 s on 4 vCPUs (AMD EPYC).", "CCSD(T) in a triple-zeta basis, and MP2 in a quadruple-zeta one, in the DFT code (27 atoms): 489 s on 32 vCPUs (AMD EPYC).", "CCSD(T) in a triple-zeta basis, and MP2 in a quadruple-zeta one, in the DFT code (9 atoms): 32 s on 8 vCPUs (AMD EPYC).", "CCSD(T) in a triple-zeta basis, and MP2 in a quadruple-zeta one, in the DFT code (18 atoms): 506 s on 16 vCPUs (AMD EPYC).", "PBE0-D3(BJ) single points of the two unrelaxed fragments, in the DFT code (9 atoms): 8 s on 8 vCPUs (AMD EPYC)."]}